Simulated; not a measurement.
{"formula": "Y2Au5Al3", "space_group": "Cmc2_1", "property": "orbital make-up of the electronic states", "method": {"name": "r²SCAN, with Löwdin's projections of the states", "program": "our DFT code", "known_error": "In our tests on 61 crystals, our DFT code and VASP agreed within 0.05 eV on a centre and 1 point on a share nine times in ten, but another choice of orbitals often changes a share by 10 to 60% of itself, and typically moves a centre by 0.1 eV, or by 0.3 for an early metal's d and 0.7 for a metal's p."}, "notes": ["Our DFT code projects the states on free atoms' orbitals, made orthogonal by Löwdin's method, and our own script averages over energy, so counts and shares are approximate.", "A shell's centre is the mean energy of the middle 80% of its filled states, over all its element's atoms, and its marks are the means around their 10% and 90% points. Its count includes its share of the bonds, so a formally empty shell has one too.", "Energies are from the Fermi level, and states are counted down to −12 eV, or −17 for Y 4d and Al 3p. A shell may have gaps between its marks, so its centre is a mean and needn't be a level. Weight in a distant band can pull a mark far out, and the centre too.", "Densities of states are of both spins, and are converged to about 5%, except beside narrow peaks and in dips. Those at the Fermi level are averaged over about 0.1 eV, so beside a steep edge they take in its tail.", "The rest of the states lies in shells that aren't named, such as most elements' outer s, or in no orbital, as between the atoms. Most metals' empty p shells aren't projected on, so their neighbours' counts and shares take in part of that weight.", "The d shell of Y is wide enough to take in part of the neighbours' states, so its weight in the filled states and at the Fermi level can be too high.", "These states are calculated without spin–orbit coupling, which would split Au 5d."], "caution": "The crystal's structure or ground state is in some doubt; see the notes after the results.", "values": {"filled_shells": {"Y 4d": {"electrons_per_atom": 2.2, "centre_eV": -2.78, "lower_mark_eV": -6.8, "upper_mark_eV": -0.3}, "Au 5d": {"electrons_per_atom": 9.6, "centre_eV": -5.23, "lower_mark_eV": -6.5, "upper_mark_eV": -3.7}, "Al 3p": {"electrons_per_atom": 2.5, "centre_eV": -3.4, "lower_mark_eV": -7.0, "upper_mark_eV": -0.5}}, "states_at_the_fermi_level_per_eV_per_atom": 0.41, "mean_states_per_eV_per_atom_in_ranges_from_the_fermi_level": {"−1.5 to 0 eV": 0.42, "−0.3 to 0 eV": 0.38, "0 to 0.3 eV": 0.44, "0 to 1.5 eV": 0.36}, "shares_at_the_fermi_level_percent": {"Y 4d": 35, "Al 3p": 33, "Au 5d": 11, "the rest": 21}, "states_at_the_fermi_level_per_eV_per_atom_of_its_element": {"Y 4d": 0.7, "Au 5d": 0.092, "Al 3p": 0.45}}, "structure": {"cell": {"a": 4.439, "b": 24.645, "c": 7.014}, "sites": [["Y", "4a", 0, 0.0185, 0], ["Y", "4a", 0, 0.3231, 0.0093], ["Au", "4a", 0, 0.1074, 0.3031], ["Au", "4a", 0, 0.1985, 0.8244], ["Au", "4a", 0, 0.2191, 0.2381], ["Au", "4a", 0, 0.3811, 0.5069], ["Au", "4a", 0, 0.4528, 0.1937], ["Al", "4a", 0, 0.1025, 0.679], ["Al", "4a", 0, 0.2763, 0.539], ["Al", "4a", 0, 0.4452, 0.8104]], "relaxed_in": "r²SCAN", "starting_structure": "a calculated one from the Alexandria database"}, "ground_state": {"method": "r²SCAN", "program": "our DFT code", "energy_above_hull_meV_per_atom": 59, "magnetic_order": "none"}, "notes_on_the_results": {"notes": ["Within 1.5 eV of the Fermi level the density of states, per eV and atom and averaged over about 0.1 eV, is highest (0.51) at −0.65 eV. Within 1.5 eV of the Fermi level it is lowest (0.27) at the upper end of that range.", "The remaining notes are on the crystal's structure and ground state.", "Started from a learned potential's guess instead, DFT relaxes the crystal into another form, with space group Cmc2_1 and 19.28 Å³ per atom, which is 6 meV per atom lower, and which the energy above the hull doesn't count."]}, "run_times": {"this_property": ["Our DFT code, r²SCAN single point with density of states (20 atoms, 320 k-points, 2,250-point k-mesh for the density of states): 6.8 min on 16 vCPUs (Intel Xeon)."]}}